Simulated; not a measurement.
{"formula": "Hg2PaBr4", "space_group": "C2/m", "property": "orbital make-up of the electronic states", "method": {"name": "r²SCAN+rVV10, with Löwdin's projections of the states", "program": "our DFT code", "known_error": "In our tests on 61 crystals, our DFT code and VASP agreed within 0.05 eV on a centre and 1 point on a share nine times in ten, but another choice of orbitals often changes a share by 10 to 60% of itself, and typically moves a centre by 0.1 eV, or by 0.3 for an early metal's d and 0.7 for a metal's p."}, "notes": ["Our DFT code projects the states on free atoms' orbitals, made orthogonal by Löwdin's method, and our own script averages over energy, so counts and shares are approximate.", "A shell's centre is the mean energy of the middle 80% of its filled states, over all its element's atoms, and its marks are the means around their 10% and 90% points. Its count includes its share of the bonds, so a formally empty shell has one too.", "In reality the 5f states of Pa are much changed by spin–orbit coupling and by correlation, which are left out, so their figures are only a rough guide.", "The shares of the highest filled and the lowest empty state are means over any states that are degenerate with them. Those within 0.3 eV can differ, since a flatter band nearby can outweigh that state.", "The d shell of Pa is wide enough to take in part of the neighbours' states, so its weight in the filled states can be too high.", "These states are calculated without spin–orbit coupling, which would split Br 4p and Hg 5d.", "The remaining notes are on the crystal's structure and ground state.", "Few compounds of Pa have been made, so a missing competing phase is likelier than usual.", "A partly filled 5f shell has several states in r²SCAN, and a calculation can end in one that is up to 0.1 eV per atom above the lowest, with another gap and another ranking of the magnetic orders.", "r²SCAN puts the filled 5f levels of protactinium too high and the empty ones too low, so the real gap may be much wider than r²SCAN's, as it was by 1.5 to 2 eV in our tests of three dioxides.", "r²SCAN+rVV10 can choose the wrong magnetic order, or give one to a crystal that really has none."], "caution": "Some of these results are doubtful; see the notes after them.", "values": {"filled_shells": {"Hg 5d": {"electrons_per_atom": 10.0, "centre_eV": -5.11, "lower_mark_eV": -5.4, "upper_mark_eV": -4.8}, "Pa 6d": {"electrons_per_atom": 2.2, "centre_eV": null, "lower_mark_eV": null, "upper_mark_eV": -3.0}, "Pa 5f": {"electrons_per_atom": 1.8, "centre_eV": -1.37, "lower_mark_eV": -3.8, "upper_mark_eV": -0.2}, "Br 4p": {"electrons_per_atom": 5.2, "centre_eV": -3.62, "lower_mark_eV": -5.0, "upper_mark_eV": -2.5}}, "shares_within_0.3_eV_of_the_valence_band_top_percent": {"Pa 5f": 76, "Br 4p": 1, "the rest": 22}, "shares_within_0.3_eV_of_the_conduction_band_bottom_percent": {"Pa 5f": 89, "Br 4p": 4, "Pa 6d": 4, "the rest": 2}, "shares_of_the_highest_filled_state_percent": {"Pa 5f": 24, "Br 4p": 3, "Hg 5d": 1, "the rest": 72}, "shares_of_the_lowest_empty_state_percent": {"Pa 5f": 83, "Pa 6d": 11, "Br 4p": 3, "the rest": 3}}, "structure": {"cell": {"a": 18.604, "b": 4.351, "c": 6.142, "beta": 99}, "sites": [["Hg", "4i", 0.2402, 0, 0.2962], ["Pa", "2a", 0, 0, 0], ["Br", "4i", 0.1069, 0, 0.7499], ["Br", "4i", 0.4293, 0, 0.7425]], "relaxed_in": "r²SCAN+rVV10", "starting_structure": "a calculated one from the Alexandria database"}, "ground_state": {"method": "r²SCAN+rVV10", "program": "our DFT code", "energy_above_hull_meV_per_atom": 135, "magnetic_order": "antiferromagnetic"}, "notes_on_the_results": {"notes": ["Part of Pa 6d lies far down, among the s bands, which pull its lower mark down to −15.8 eV, and can pull its centre too, which comes out at −5.77 eV, so neither is given as a value.", "Energies are from the valence-band top, and states are counted down to −12 eV, or −17 for Hg 5d, Pa 6d and Br 4p. A shell may have gaps between its marks, so its centre is a mean and needn't be a level. Weight in a distant band can pull a mark far out, and the centre too.", "The rest of the states lies in shells that aren't named, such as most elements' outer s, or in no orbital, as between the atoms. At the highest filled state it is so large that the named shells are a poor description. Most metals' empty p shells aren't projected on, so their neighbours' counts and shares take in part of that weight.", "The remaining notes are on the crystal's structure and ground state.", "The ground state's moments on protactinium are the spins alone, without the orbital moments that spin–orbit coupling brings. The real moments on protactinium, and their order, may be quite different, or they may vanish."]}, "run_times": {"this_property": ["Our DFT code, r²SCAN+rVV10 single point with density of states (14 atoms, 80 k-points, 378-point k-mesh for the density of states, spin-polarised): 54 s on 16 vCPUs (AMD EPYC)."]}}